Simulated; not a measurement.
{"formula": "LaPt2", "space_group": "Fd-3m", "property": "relaxed structure and formation energy", "method": {"name": "r²SCAN", "program": "our DFT code", "known_error": "On alloys and other crystals with few anions or none in our tests, it missed measured formation enthalpies by 0.05 eV per atom and volumes by 1.5% on average."}, "notes": ["A learned potential took the relaxation's first steps, and DFT finished it. No distortion of lower symmetry was looked for, except any that an order of spins or orbitals brings, so the crystal may be unstable against one.", "The values with spin–orbit coupling rest on a further run, with no atom moved. All the others leave it out. In our tests on six compounds, our DFT code and VASP differed by 0.01 eV per atom on average in the coupling's effect on the formation energy.", "The hull is built from a list of measured and predicted phases of these elements, in the same method. Most of those were relaxed by a learned potential and then loosely by DFT, which in a few left the potential's cell as it was.", "In our tests the cohesive energies of 22 transition metals missed by 0.4 eV per atom on average, and a compound carries its elements' errors in proportion.", "The states at the Fermi level are averaged over about 0.1 eV.", "The formation energy is relative to double hcp La and fcc Pt.", "Our list of phases has no other structure of this formula, so none was compared."], "values": {"formation_energy_eV_per_atom": -1.157, "energy_above_hull_meV_per_atom": 10, "cohesive_energy_eV_per_atom": 6.25, "band_gap_eV": 0.0, "states_at_fermi_level_per_eV_per_atom": 0.3, "unenhanced_sommerfeld_coefficient_mJ_per_K2_per_mol_of_atoms": 0.71, "density_g_per_cm3": 14.68, "volume_Å3_per_atom": 19.95, "magnetic_order": "none", "formation_energy_with_spin_orbit_eV_per_atom": -1.136, "band_gap_with_spin_orbit_eV": 0.0, "states_at_fermi_level_with_spin_orbit_per_eV_per_atom": 0.34, "dimensions_of_bonding": 3, "is_polar": false, "nearest_neighbours_Å": {"Pt–Pt": 2.77, "La–Pt": 3.24}, "neighbours": {"La": "12 Pt at 3.24 Å and 4 La at 3.39 Å", "Pt": "6 Pt at 2.77 Å and 6 La at 3.24 Å [icosahedron]"}, "lowest_mixture_of_other_formulas": [{"formula": "La7Pt16", "space_group": "I-42m", "share_of_atoms": 0.767, "formation_energy_eV_per_atom": -1.148, "structure_is_by_analogy": true}, {"formula": "La3Pt4", "space_group": "R-3", "share_of_atoms": 0.233, "formation_energy_eV_per_atom": -1.23, "structure_is_from": "the Materials Project"}], "energy_above_that_mixture_meV_per_atom": 10}, "measured": ["Measured at an unlisted temperature: a = 7.781 Å (Erdmann and Keller, Journal of Solid State Chemistry 7, 40, 1973; COD 1523578). The relaxed volume is 1.6% larger.", "The measured superconducting critical temperature is 0.46 K (quoted by Kawashima et al., arXiv:1210.4624, 2012).", "Measured: Sommerfeld coefficient 0.39 mJ/(K²·mol of atoms) (low-temperature heat capacity).", "Measured: band gap 0 eV (a metal, no gap).", "Measured: volume 19.43 Å³/atom (diffraction).", "Measured: volume 19.63 Å³/atom (diffraction)."], "structure": {"origin_choice": 2, "cell": {"a": 7.823}, "sites": [["La", "8a", 0.125, 0.125, 0.125], ["Pt", "16d", 0.5, 0.5, 0.5]], "relaxed_in": "r²SCAN", "before_relaxation": {"source": "a measured one from the Crystallography Open Database", "space_group": "Fd-3m", "origin_choice": 2, "cell": {"a": 7.781}, "sites": [["La", "8a", 0.125, 0.125, 0.125], ["Pt", "16d", 0.5, 0.5, 0.5]]}}, "notes_on_the_results": {"notes": ["The relaxed crystal is itself among the listed phases, one from the Materials Project, and the Materials Project or the COD lists a sample in its space group.", "No lower state came from starting with parallel spins."]}, "run_times": {"relaxation_and_ground_state": ["Our DFT code, r²SCAN single point, 5 runs (6 atoms): from 6 s (7×7×7 k-mesh, light settings) to 14 s (7×7×7 k-mesh, spin-polarised, light settings) on 4 vCPUs, summing to 52 s.", "Our DFT code, r²SCAN relaxation (6 atoms, 7×7×7 k-mesh, 4 steps): 15 s on 4 vCPUs (Intel Xeon Platinum 8375C).", "Our DFT code, r²SCAN single point with band energies, 4 runs (6 atoms, 7×7×7 k-mesh): from 10 s (bands at 36 k-points) to 18 s (bands at 72 k-points) on 4 vCPUs, summing to 53 s.", "Our DFT code, r²SCAN single point with density of states (6 atoms, 6×6×6 k-mesh, 12×12×12 k-mesh for the density of states): 15 s on 4 vCPUs (Intel Xeon Platinum 8488C).", "Our DFT code, r²SCAN+SOC single point with density of states (6 atoms, 6×6×6 k-mesh, 12×12×12 k-mesh for the density of states): 52 s on 4 vCPUs (AMD EPYC 9R45).", "Together these used 12 vCPU-minutes."]}}